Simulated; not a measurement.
{"formula": "NiPdIO6", "space_group": "P4_2nm", "property": "magnetic ground state among collinear orders", "method": {"name": "r²SCAN", "program": "dft", "known_error": "On oxides and halides that come out as metals without a U in our tests, it told rightly whether a magnet has a net moment or is an antiferromagnet in 25 of 44, and gave moments to 32 of 38 that have no magnetic order. Its competing phases and elements may have used any of our builds. Put on one zero, their energies agreed within 0.13 meV per atom in nine of ten, but about one magnetic run in fifty ended in another state."}, "notes": ["The moments are spins alone, and a site's is that within a sphere whose radius is about 0.4 of its atom's shortest bond.", "The values with spin–orbit coupling rest on a further run, with no atom moved and the spins started along c. All the others leave it out.", "Moments that are too large can reverse the polarisation's sign, as they do in iron.", "In our tests r²SCAN made most magnetic metals' net moments too large, a few by over half. A weak moment can be several times too large, and even a large one may not be real.", "Without a U, r²SCAN can turn an insulating oxide or halide with moments into a metal."], "caution": "Some of these results are doubtful; see the notes after them.", "structure": {"cell": {"a": 4.63, "c": 9.245}, "sites": [["Ni", "2a", 0, 0, 0], ["Pd", "2a", 0, 0, 0.3334], ["I", "2a", 0, 0, 0.6678], ["O", "4c", 0.1938, 0.1938, 0.5057], ["O", "4c", 0.1899, 0.1899, 0.8297], ["O", "4c", 0.2003, 0.2003, 0.1646]], "relaxed_in": "r²SCAN", "starting_structure": "a calculated one from the Alexandria database"}, "values": {"magnetic_order": "ferromagnetic", "kind_of_order_is_decided_in_this_method": true, "net_moment_μB_per_formula_unit": 1.35, "magnetisation_T": 0.16, "site_moments_μB": {"Ni": 1.51, "Pd": -0.18}, "spin_polarisation_at_fermi_level_percent": -33, "with_spin_orbit": {"sizes_of_spin_moments_μB": {"Ni": 1.51, "Pd": 0.22}, "net_spin_moment_μB_per_formula_unit": 1.25}, "without_it_on_the_same_k_points": {"sizes_of_spin_moments_μB": {"Ni": 1.51, "Pd": 0.22}, "net_spin_moment_μB_per_formula_unit": 1.25}, "list_of_orders": [{"order": "parallel spins", "energy_meV_per_magnetic_atom": 0}, {"order": "spins opposed in half of the Ni–Ni pairs at 4.63 Å and half at 5.66 Å", "energy_meV_per_magnetic_atom": 19.3}, {"order": "spins opposed in all of the Ni–Ni pairs at 4.63 Å and half at 5.66 Å", "energy_meV_per_magnetic_atom": 30}, {"order": "spins opposed in none of the Ni–Ni pairs at 4.63 Å and half at 5.66 Å", "energy_meV_per_magnetic_atom": 30}]}, "ground_state": {"method": "r²SCAN", "program": "dft", "energy_above_hull_meV_per_atom": 51}, "notes_on_the_results": {"notes": ["By their coarse meshes of k-points, the list's energies can be several meV off.", "The polarisation is averaged over about 0.1 eV, and is negative since it favours the minority spin.", "This is the lowest state found from 14 collinear starts. The list's distances and energies, per Ni, are from rougher runs with fewer k-points, on the structure relaxed from parallel spins. With the two compared states relaxed and with the full k-points, the best other state lies 12.4 meV per Ni higher. The list leaves out further states, from +37 up."]}}